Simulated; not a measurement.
{"formula": "RbBr", "space_group": "Fm-3m", "property": "lattice thermal conductivity", "of": {"temperature_K": 300}, "method": {"name": "the phonons' Boltzmann equation with three-phonon, four-phonon and isotope scattering, and wave-like tunnelling between branches, on forces from r²SCAN+rVV10", "program": "The DFT code, phono3py 4.13 and FourPhonon 1.3, with our own scripts for the force constants", "known_error": "In our tests near 300 K, some in PBEsol, crystals that were too anharmonic for this method or had imaginary modes came out at 0.3 to 4 times the measured value."}, "notes": ["Wavevectors q are in the reciprocal axes of the conventional cell.", "The remaining notes are on the crystal's structure and ground state.", "The gap of a halide in r²SCAN+rVV10 is typically 25 to 35% too narrow, by our tests."], "caution": "Some of these results are doubtful; see the notes after them.", "values": {"conductivity_W_per_m_K": null}, "structure": {"cell": {"a": 6.847}, "sites": [["Rb", "4a", 0, 0, 0], ["Br", "4b", 0.5, 0.5, 0.5]], "relaxed_in": "r²SCAN+rVV10", "starting_structure": "a measured one from the Crystallography Open Database"}, "measured": ["The measured thermal conductivity of the lattice is 3.8 W/(m K), at 300 K (quoted by Toher et al., arXiv:1407.7789, 2014).", "Defects scatter too, so a real sample's value tends to lie below a perfect crystal's."], "ground_state": {"method": "r²SCAN+rVV10", "program": "dft", "energy_above_hull_meV_per_atom": 0, "magnetic_order": "none"}, "notes_on_the_results": {"notes": ["The conductivity isn't settled, since in displacements as large as thermal motion's at 300 K the cubic forces are 32.6% of the harmonic ones, and we trust force constants of the lattice at rest only up to 30%. Its phonons' widths are on average 3.5% of their frequencies. The fitted force constants give no imaginary phonon.", "The solution itself came to 3.45 W/(m K), as a mean over directions. That and the figures below may be far off, and count as no values. In our tests, crystals that were too anharmonic mostly came out at 0.4 to 0.9 times their measured conductivities, but CuI at 4 times. The force constants were fitted to the forces in 72 randomly displaced supercells, with Born charges found by perturbation theory with r²SCAN.", "The heat capacity is 1.02 MJ/(m³ K). In displacements as large as classical thermal motion's, the cubic forces are 33% of the harmonic ones. The strongest bonds set that figure, which says little of a loosely held atom. Over all the modes, most of which carry little heat, the phonons' widths are on average 3.5% of their frequencies, and would be 1.7% without four-phonon scattering. Four-phonon collisions make 30% of the scattering of those that carry the heat.", "Half of the heat is carried by phonons below 47 cm⁻¹, and nine tenths below 81, in a spectrum that reaches 130. Half is carried by free paths of over 11 nm, in modes that hold 15% of the heat capacity. Half is carried by phonons that are faster than 1.8 km/s, and half by those that live longer than 4.8 ps. These medians follow whichever modes still carry the heat, so more scattering can raise them.", "By frequency, in steps of 10 cm⁻¹ from zero, the shares of the heat are 4, 7, 10, 18, 18, 15, 10, 8 and 6%, with 5% above 90. By branch, counted from the lowest at each wavevector, they are 31, 32, 27, 6, 2 and 3%.", "These are the 8 modes with the largest shares of the heat on this mesh of 9,261 wavevectors, each with its number of equivalent wavevectors, its frequency, speed and lifetime, and their joint share: branch 3 at q = (1/21, 1/21, 1/21), ×8, 10 cm⁻¹, 2.5 km/s, 110 ps, 1.6%; branch 2 at q = (1/7, 1/21, 1/21), ×24, 11 cm⁻¹, 2.1 km/s, 28 ps, 0.7%; branch 1 at q = (5/21, 1/7, 1/21), ×48, 16 cm⁻¹, 1.8 km/s, 21 ps, 0.6%; branch 1 at q = (2/21, 2/21, 0), ×12, 7 cm⁻¹, 1.0 km/s, 180 ps, 0.5%; branch 1 at q = (1/3, 5/21, 1/21), ×48, 22 cm⁻¹, 1.5 km/s, 24 ps, 0.5%; branch 1 at q = (1/7, 1/7, 1/21), ×24, 13 cm⁻¹, 2.1 km/s, 20 ps, 0.4%; branch 1 at q = (2/21, 0, 0), ×6, 5 cm⁻¹, 1.0 km/s, 240 ps, 0.4%; branch 2 at q = (2/21, 0, 0), ×6, 5 cm⁻¹, 1.0 km/s, 240 ps, 0.4%. The modes nearest Γ also stand for the longer waves that the mesh misses, so their shares, and those of the lowest frequencies, depend on the mesh. The four-phonon rates are sampled at random, so the lifetime and share of a mode that is scattered mostly that way can be far off.", "It would be 84% higher without four-phonon scattering, the same with one isotope of each element, and 11% lower by relaxation times, which treat every collision as resisting the flow. The rise without four-phonon scattering is more than those collisions' share suggests, partly since it rests on modes with little other scattering, which are sampled coarsely. Tunnelling between modes gives 3% of it, or 0.09 W/(m K), which is left out of the shares of the heat above. In grains of 100 nm, whose walls scatter every phonon, it is 2.99 W/(m K), or 87% as much. Of the heat in those grains, tunnelling aside, half is carried below 49 cm⁻¹ and nine tenths below 82, and the lowest three branches carry 88%.", "By the fitted force constants, the lowest optical mode at Γ is 96 cm⁻¹, with 52% of its kinetic energy on Br and 48% on Rb; and the lowest mode of the waves that double the cell, at X, is 30 cm⁻¹, moving the atoms mostly across the wavevector, with 50% of its kinetic energy on Rb and 50% on Br. Under 40 cm⁻¹ the fit can be off by tens of cm⁻¹, and can hide a weak instability.", "A separate calculation of its harmonic spectrum, by frozen waves, found no imaginary mode at its own wavevectors."]}, "run_times": {"this_property": ["Drawing of randomly displaced supercells: 1 s on 4 vCPUs (Intel Xeon).", "r²SCAN+rVV10 single point, 68 runs: from 7 s (18 atoms, 4 k-points) to 20 s (32 atoms, 4 k-points) on 4 vCPUs (AMD EPYC), summing to 16 min.", "r²SCAN+rVV10 single point, 8 runs: from 8 s (28 atoms, 6 k-points) to 12 s (32 atoms, 6 k-points) on 16 vCPUs (AMD EPYC), summing to 75 s.", "r²SCAN DFPT permittivity and Born charges with their ground state (2 atoms, 5×5×5 k-mesh, further k-points of its own for the field's response): 8 s on 4 vCPUs (AMD EPYC).", "phono3py and FourPhonon, phonon Boltzmann transport with three-phonon scattering and randomly sampled four-phonon processes, after a fit of force constants to given forces (2 atoms, 9,261 three-phonon q-points): 1.9 min on 16 vCPUs (Intel Xeon).", "Together these used 1.9 vCPU-hours."]}}